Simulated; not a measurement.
{"material": "amorphous C₆₀H₄₀ at 2.391 g/cm³", "family": "covalent amorphous films", "design": {"base": "C", "second": "H", "second_percent": 40, "third": null, "third_percent": 0, "fourth": null, "fourth_percent": 0, "packing": 95}, "nominal_atomic_percent": {"C": 60.0, "H": 40.0}, "method": "One cell of this glass, which learned potentials quenched from the melt and DFT then relaxed. One cell's values scatter about the glass's. Springs hindered gas molecules from forming while it was hot, and where there is Si they also hinder any O from bonding to C or H. The density is an input. So fast a quench leaves far more dangling bonds than a real film has, and the composition may really crystallise or unmix. VASP then calculated the cells in r²SCAN+rVV10 at one k-point, without spin. A cell counts as relaxed if no force is over 0.15 eV/Å. A learned potential proposes how the ions follow a strain or a field, and directions in which it slides are pinned. That can leave one cell's modulus a fifth too high. The moduli are Voigt's averages, an upper bound. Neighbours are counted within 0.4 Å of the sum of their covalent radii but not across four-membered rings, and their means are over the atoms other than hydrogen. The mean bond length averages each kind of bond's median, and leaves out bonds to hydrogen. The formation energy is from the elements' crystals and molecules, whose runs had their own cutoff and k-meshes, with no correction. The electrons' responses are plain r²SCAN's. The spectrum is of independent electrons on a finer mesh, with the empty bands raised by HSE06's shift. The index is at 633 nm, from ε∞ in a finite field, with that spectrum's dispersion. A defect's absorption can pull a cell's index below √ε∞.", "check_against_measurements": {"summary": "Against measurements on deposited films, at their measured densities, this method's mean error, and its root-mean-square error in a change, were: Young's modulus 15% high and 31% (9 cases, and 4 with no value); index 31% high and 76% (10 cases, and 7 with no value); dielectric constant κ 4% low and 23% (13 cases, and 1 with no value). Over amorphous materials of all sorts, they were 1% high and 2% for 50 bond lengths, and 1% high and 13% for 53 coordination numbers. The index did no better than predicting no change. No formation energy or thermal conductivity was compared.", "properties": {"Young's modulus": {"bar": "missed, with an error in a change of 31%, against a bar of 22% and 143% for predicting no change", "least_change_taken_as_resolved": "37%"}, "dielectric constant κ": {"bar": "missed, with an error in a change of 23%, against a bar of 15% and 40% for predicting no change", "least_change_taken_as_resolved": "27%"}, "mean bond length": {"bar": "missed, with an error in a change of 2.7% among films, against a bar of 2% and 22% for predicting no change", "least_change_taken_as_resolved": "4%"}, "mean coordination number": {"bar": "missed, with an error in a change of 13% (15% among films), against a bar of 10% and 69% for predicting no change", "least_change_taken_as_resolved": "17%"}}, "failed": {"refractive index": "an error in a change of 76%, against a bar of 3.5% and 18% for predicting no change"}}, "atoms_in_the_cell": {"C": 84, "H": 56}, "density_g_per_cm3": 2.391, "youngs_modulus_gpa": 376.427, "mean_coordination": 3.69, "mean_bond_length_angstrom": 1.499, "formation_energy_ev_per_atom": 0.219, "pressure_gpa": 20.474, "bulk_modulus_gpa": 236.606, "shear_modulus_gpa": 152.419, "hse06_gap_between_levels_at_gamma_ev": 0.51, "failures": ["It gave no response to a field. Its gap in r²SCAN is under 0.25 eV, which is too narrow for a finite field."], "structure_from_the_learned_potential": {"cubic_cell_side_angstrom": 9.045, "positions_angstrom": {"C": [[8.638, 6.259, 0.534], [8.671, 7.18, 2.758], [5.602, 6.679, 6.948], [3.061, 6.314, 8.058], [1.451, 8.495, 7.091], [6.154, 4.106, 2.521], [7.627, 8.021, 6.327], [6.933, 6.305, 4.707], [4.063, 5.273, 8.146], [4.421, 7.263, 6.197], [2.492, 4.078, 3.238], [7.409, 8.397, 1.03], [8.588, 7.609, 1.328], [7.8, 7.475, 3.931], [0.465, 0.917, 0.936], [3.354, 7.344, 4.013], [3.482, 0.358, 5.469], [2.477, 3.496, 7.824], [4.656, 7.112, 4.697], [1.512, 4.81, 0.775], [1.561, 1.844, 6.095], [1.288, 3.778, 8.748], [4.043, 2.337, 2.725], [8.476, 2.974, 3.817], [3.43, 2.37, 1.395], [6.567, 9.006, 5.96], [3.8, 3.91, 8.549], [2.531, 8.322, 4.884], [5.445, 1.258, 0.519], [0.277, 0.087, 5.017], [0.755, 5.632, 4.278], [2.636, 4.578, 1.757], [5.668, 1.449, 4.224], [8.171, 8.564, 7.685], [8.377, 3.328, 7.167], [4.398, 7.25, 1.642], [0.338, 1.17, 2.402], [1.827, 6.096, 8.929], [1.928, 7.487, 6.031], [2.434, 2.139, 7.222], [8.528, 2.329, 2.672], [5.219, 5.395, 7.472], [0.206, 5.904, 6.844], [1.407, 8.903, 4.093], [5.856, 0.195, 8.428], [0.46, 8.013, 8.17], [0.608, 6.143, 2.841], [5.187, 1.546, 2.932], [3.002, 1.747, 5.835], [5.43, 5.359, 2.928], [1.587, 1.031, 3.22], [6.223, 3.806, 1.216], [7.799, 2.003, 6.817], [5.977, 4.247, 7.438], [7.818, 5.615, 6.78], [0.006, 3.53, 8.471], [3.644, 3.782, 0.987], [3.579, 7.949, 2.671], [0.277, 5.283, 1.519], [3.948, 1.311, 0.496], [7.156, 8.687, 8.779], [5.541, 5.915, 4.342], [6.943, 6.662, 6.25], [0.502, 6.517, 8.323], [5.813, 0.874, 1.894], [5.606, 6.441, 1.93], [3.803, 2.86, 5.118], [8.653, 7.838, 5.228], [6.439, 0.356, 4.58], [6.983, 8.637, 3.541], [3.046, 6.599, 6.546], [3.454, 3.09, 3.676], [0.77, 0.601, 6.328], [5.622, 0.241, 6.925], [0.654, 8.515, 0.596], [7.33, 4.375, 7.101], [6.033, 2.643, 0.25], [5.266, 2.477, 5.178], [4.282, 8.77, 6.559], [8.698, 0.921, 7.266], [5.191, 3.211, 8.134], [0.662, 6.727, 5.569], [1.816, 4.636, 4.271], [6.739, 8.968, 2.181]], "H": [[6.225, 3.336, 3.247], [8.361, 3.814, 0.199], [5.489, 2.092, 6.152], [4.156, 0.535, 4.641], [3.77, 6.591, 1.077], [4.597, 4.089, 1.338], [7.618, 2.004, 5.75], [3.484, 7.245, 8.449], [8.593, 1.31, 0.528], [2.619, 8.145, 2.212], [0.133, 2.747, 4.58], [5.243, 7.954, 4.382], [4.688, 7.994, 0.924], [3.687, 1.478, 8.522], [1.763, 1.923, 3.791], [2.813, 6.413, 3.948], [1.996, 6.795, 0.69], [3.737, 8.826, 7.488], [7.813, 2.536, 1.899], [7.756, 3.735, 4.035], [1.581, 6.572, 2.581], [1.05, 2.661, 5.648], [2.387, 4.204, 6.999], [3.52, 0.352, 0.776], [0.168, 1.324, 8.109], [4.405, 5.013, 2.921], [7.025, 2.445, 8.903], [2.301, 8.832, 7.649], [5.111, 8.49, 8.692], [5.886, 3.365, 5.06], [6.839, 1.921, 7.274], [4.006, 8.923, 2.851], [1.267, 1.499, 0.507], [4.936, 2.361, 7.52], [8.621, 0.799, 4.608], [6.445, 7.005, 2.262], [3.714, 3.787, 5.68], [6.25, 4.655, 0.549], [8.68, 4.471, 1.823], [2.439, 0.897, 2.593], [3.022, 5.657, 6.003], [5.285, 5.102, 5.029], [1.044, 8.127, 3.398], [2.297, 1.369, 7.946], [0.795, 5.005, 6.8], [7.627, 5.968, 0.271], [8.932, 5.033, 4.52], [5.795, 7.247, 7.851], [2.002, 4.175, 5.224], [0.038, 3.589, 6.396], [3.026, 5.57, 1.932], [1.657, 8.269, 0.912], [8.735, 0.359, 2.739], [5.894, 6.08, 0.952], [2.356, 2.281, 1.5], [7.508, 5.406, 4.576]]}}, "structure_relaxed_by_dft": {"cubic_cell_side_angstrom": 9.045, "positions_angstrom": {"C": [[8.624, 6.247, 0.532], [8.636, 7.157, 2.757], [5.612, 6.673, 6.956], [3.057, 6.325, 8.071], [1.445, 8.5, 7.092], [6.184, 4.1, 2.516], [7.637, 8.018, 6.325], [6.923, 6.296, 4.7], [4.07, 5.284, 8.161], [4.41, 7.263, 6.211], [2.486, 4.075, 3.258], [7.404, 8.38, 1.023], [8.59, 7.59, 1.319], [7.804, 7.482, 3.926], [0.492, 0.899, 0.933], [3.347, 7.343, 4.022], [3.476, 0.362, 5.462], [2.466, 3.509, 7.844], [4.644, 7.091, 4.712], [1.497, 4.794, 0.798], [1.553, 1.857, 6.099], [1.274, 3.758, 8.774], [4.051, 2.356, 2.738], [8.472, 2.997, 3.781], [3.432, 2.391, 1.409], [6.573, 9.004, 5.958], [3.797, 3.911, 8.558], [2.532, 8.326, 4.893], [5.444, 1.259, 0.51], [0.28, 0.094, 5.009], [0.755, 5.632, 4.3], [2.62, 4.587, 1.777], [5.677, 1.454, 4.227], [8.17, 8.556, 7.681], [8.368, 3.325, 7.182], [4.404, 7.25, 1.644], [0.355, 1.169, 2.395], [1.817, 6.078, 8.936], [1.926, 7.491, 6.032], [2.419, 2.154, 7.226], [8.559, 2.343, 2.643], [5.22, 5.399, 7.487], [0.212, 5.903, 6.839], [1.416, 8.902, 4.091], [5.844, 0.188, 8.44], [0.46, 8.006, 8.173], [0.592, 6.13, 2.845], [5.206, 1.563, 2.929], [3.0, 1.761, 5.842], [5.438, 5.346, 2.926], [1.6, 1.039, 3.219], [6.279, 3.793, 1.211], [7.789, 2.006, 6.811], [5.969, 4.235, 7.432], [7.817, 5.606, 6.769], [9.037, 3.517, 8.494], [3.65, 3.805, 1.003], [3.589, 7.948, 2.681], [0.262, 5.269, 1.529], [3.946, 1.325, 0.508], [7.15, 8.666, 8.778], [5.529, 5.892, 4.346], [6.951, 6.66, 6.245], [0.496, 6.503, 8.315], [5.815, 0.878, 1.89], [5.605, 6.419, 1.916], [3.817, 2.873, 5.138], [8.652, 7.842, 5.213], [6.425, 0.343, 4.57], [6.968, 8.63, 3.525], [3.042, 6.599, 6.556], [3.467, 3.107, 3.69], [0.758, 0.605, 6.324], [5.621, 0.248, 6.92], [0.658, 8.49, 0.607], [7.321, 4.373, 7.108], [6.047, 2.638, 0.243], [5.276, 2.505, 5.174], [4.276, 8.777, 6.546], [8.684, 0.915, 7.263], [5.18, 3.201, 8.139], [0.666, 6.728, 5.57], [1.826, 4.647, 4.293], [6.739, 8.96, 2.176]], "H": [[6.206, 3.317, 3.233], [8.344, 3.806, 0.225], [5.555, 2.191, 6.151], [4.126, 0.528, 4.622], [3.759, 6.617, 1.064], [4.591, 4.135, 1.354], [7.61, 2.013, 5.74], [3.468, 7.262, 8.463], [8.623, 1.297, 0.517], [2.633, 8.157, 2.217], [0.098, 2.791, 4.58], [5.242, 7.93, 4.414], [4.713, 8.014, 0.95], [3.669, 1.506, 8.543], [1.752, 1.938, 3.785], [2.795, 6.414, 3.944], [1.968, 6.767, 0.71], [3.722, 8.848, 7.467], [7.874, 2.588, 1.848], [7.759, 3.785, 3.936], [1.561, 6.572, 2.594], [1.05, 2.672, 5.635], [2.351, 4.219, 7.021], [3.517, 0.361, 0.781], [0.159, 1.329, 8.101], [4.418, 4.977, 2.894], [7.029, 2.421, 8.879], [2.294, 8.849, 7.648], [5.114, 8.471, 8.708], [5.868, 3.396, 4.949], [6.828, 1.92, 7.265], [4.042, 8.913, 2.869], [1.3, 1.469, 0.491], [4.925, 2.339, 7.525], [8.627, 0.811, 4.597], [6.474, 6.959, 2.219], [3.732, 3.8, 5.707], [6.295, 4.65, 0.555], [8.653, 4.464, 1.826], [2.454, 0.903, 2.592], [3.015, 5.652, 6.015], [5.285, 5.062, 5.024], [1.08, 8.123, 3.411], [2.297, 1.377, 7.947], [0.802, 5.0, 6.787], [7.616, 5.95, 0.263], [8.943, 5.02, 4.568], [5.815, 7.247, 7.852], [2.027, 4.203, 5.253], [0.038, 3.591, 6.417], [2.998, 5.583, 1.963], [1.673, 8.249, 0.91], [8.753, 0.367, 2.739], [5.855, 6.032, 0.937], [2.356, 2.291, 1.501], [7.528, 5.422, 4.543]]}}, "run_times": ["melt and quenches on learned NEPs in LAMMPS, and an anneal on PET-MAD-S 1.6, 6 runs (140 atoms): 7,006 to 9,733 s each on 4 vCPUs (AMD EPYC).", "r²SCAN+rVV10 relaxation in VASP, 6 runs (140 atoms): 397 to 956 s each on 16 vCPUs (AMD EPYC, Intel Xeon).", "r²SCAN response to a field in VASP (140 atoms): 949 s on 16 vCPUs (AMD EPYC).", "r²SCAN+rVV10 force constants in VASP (140 atoms): 377 s on 16 vCPUs (AMD EPYC).", "r²SCAN+rVV10 elastic constants in VASP, 6 runs (140 atoms): 523 to 1,355 s each on 16 vCPUs (AMD EPYC, Intel Xeon).", "HSE06 levels in VASP, 4 runs (140 atoms): 63 to 524 s each on 16 vCPUs (AMD EPYC, Intel Xeon).", "r²SCAN optical spectrum in VASP, 4 runs (140 atoms): 354 to 544 s each on 16 vCPUs (AMD EPYC).", "r²SCAN response to a field in VASP, with no result, 3 runs: 41 to 69 s each on 16 vCPUs (AMD EPYC, Intel Xeon)."]}